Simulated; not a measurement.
{"formula": "Al8SbAs7", "space_group": "F-43m", "property": "a dopant's or impurity's charge states, levels and formation energy", "of": {"defect": "O on As's site", "site": ["As", "24g", 0.5005, 0.25, 0.25]}, "series": ["Guests on As's site in Al8SbAs7 (F-43m)", "O on As's site in different crystals"], "results": {"r²SCAN": {"method": {"name": "r²SCAN supercell at one k-point, searched from several starting structures in PBEsol, corrected for its size, and set against HSE06's band edges, with the energies of the states that are stable or nearly so from a larger supercell of 128 atoms at four k-points", "program": "VASP 6.6.1 for the supercells and the alignment of the band edges, and our DFT code for the host's permittivities, gap in HSE06 and competing phases, with our own scripts for the search, the relaxations and the size correction", "known_error": "As it's run here, 16 levels of single donors were 0.12 eV from measured ones on average, or 39% of their mean depth. It gave no value for 4 more, which may be the harder ones. The tests of the method as it's run here weren't blind: the calculation, and our rules for which values count, were refined after results on those cases had been seen, though nothing was fitted to them. With earlier builds and no larger supercell, a blind test missed our pass mark on 20 donors, whose depths were 0.15 eV from measured ones on average (75% of the mean depth). Formation energies were checked only for 8 interstitial 3d metals in Si, and were 0.43 eV (16%) from measured ones on average, and mostly too low.", "formation_energies": "They are VASP's, all raised by 0.09 eV, which is our DFT code's difference from it on single points at a charge of +1, each with its own elements. That is because VASP's PAW files here are lighter."}, "values": {"host_band_gap_in_HSE06_eV": 1.65, "stable_charges": [1, -1], "transition_levels": [{"charges": "+1/-1", "above_valence_band_eV": 1.02, "below_conduction_band_eV": 0.63}], "formation_energy_with_fermi_level_at_valence_band_top_eV": {"+1": 1.87, "0": 3.0, "-1": 3.92}, "formation_energy_with_fermi_level_in_mid_gap_eV": 2.7, "growth_for_these_energies": {"favours_the_defect": "most", "chemical_potentials_from_elements_at_0_K_eV": {"O": -5.51, "As": -1.25}, "in_equilibrium_with": ["the phases into which the crystal would decompose, in its place", "elemental Al", "solid AlAs from the Materials Project", "solid Al₂O₃ from the Materials Project"]}, "capture_of_a_carrier": {"check_of_the_relaxation_energy": {"method": "r²SCAN in VASP, on its own structures, corrected for each cell's size", "in_the_first_supercell_at_one_k_point_eV": 0.69, "in_128_atoms_with_four_k_points_eV": 0.6, "note": "With those four the defect's level is a partly filled band, which can hide a real Jahn–Teller distortion, so that cell's value may itself be too low.", "doubt": "With the atoms held in the first supercell, that method's carrier may be mixed with its band, so that value isn't settled."}, "charge_before": -1, "captures": "hole", "zero_phonon_line_eV": 0.92, "relaxation_energy_eV": null, "mean_phonon_energy_meV": null, "huang_rhys_factor": null, "classical_barrier_to_nonradiative_capture_eV": null, "emission_peak_if_radiative_eV": null, "emission_width_at_300_K_eV": null}}, "bader_charges": {"method": "Bader's partition of r²SCAN's density in our DFT code, on VASP's structures and spins, in units of e. They are usually much smaller than formal charges.", "by_the_cell's_charge": {"+1": {"guest": -1.78, "atom_that_it_replaces": -2.09, "nearest_neighbours": [{"element": "Al", "count": 3, "mean_charge": 2.16, "in_the_perfect_crystal": 2.07}]}, "−1": {"guest": -1.73, "atom_that_it_replaces": -2.09, "nearest_neighbours": [{"element": "Al", "count": 2, "mean_charge": 2.24, "in_the_perfect_crystal": 2.09}]}}}, "second_code": {"method": "Our DFT code repeated the stable states in r²SCAN as single points on VASP's structures and spins, with its own PAW files and its own energies of the elements. It then searched each for a lower electronic state, with the spin free and the atoms held. The structures, the band edges, any change in a larger supercell and any hydrogen-like estimate are taken from the first calculation, so those aren't checked.", "levels_above_valence_band": {"(+1/−1)": {"VASP_eV": 1.02, "dft_eV": 1.03, "difference_as_percent_of_the_gap": 0.5}}, "formation_energy_from_the_elements_in_mid_gap": {"VASP_eV": -1.66, "dft_eV": -1.56, "difference_as_percent": 5.5}, "search_by_charge": {"+1": "It found no state more than 0.05 eV lower.", "−1": "It found no state more than 0.05 eV lower."}}, "g0w0": {"method": "Our DFT code ran G₀W₀ from r²SCAN, without spin–orbit coupling, on the host's own cell, with a k-mesh of 2×2×2, and on the defect's closed shells, with the supercell's 64 sites and one k-point. A closed shell's quasiparticle gives the level with the atoms held, and our own code corrects that for the cell's size, taking its charge as a point. VASP's energy of the relaxation that follows is added where an electron leaves, and subtracted where one arrives. A level that takes several electrons at once is the mean of its steps. These levels weren't converged in the cell's size or checked against measurements, and a d or f level can depend strongly on the functional from which G₀W₀ starts.", "host's_gap_eV": 1.96, "levels": {"(+1/−1)": {"r²SCAN's_level_as_percent_of_HSE06's_gap": 62, "G₀W₀'s_level_above_its_valence_band_eV": 1.13, "as_percent_of_its_gap": 58, "steps": [{"from_charge": 1, "to_charge": 0, "G₀W₀'s_level_with_the_atoms_held_eV": 1.73, "r²SCAN's_relaxation_energy_eV": 0.33, "change_in_a_larger_supercell_eV": -0.06}, {"from_charge": -1, "to_charge": 0, "G₀W₀'s_level_with_the_atoms_held_eV": 0.37, "r²SCAN's_relaxation_energy_eV": 0.69, "change_in_a_larger_supercell_eV": -0.14, "doubt": "With the atoms held in the first supercell, the carrier may be mixed with its band, so this relaxation energy isn't settled, and the level is less sure."}]}}}}, "HSE06": {"method": {"name": "HSE06 supercell at one k-point, with the atoms relaxed from where r²SCAN left them after a search in PBEsol, and corrected for its size, with r²SCAN's changes of energy in a larger supercell of 128 atoms at four k-points", "program": "Our DFT code, after the semilocal runs in VASP 6.6.1, with our own scripts for the search, the relaxations and the size correction", "known_error": "As it's run here, 19 levels of single donors were 0.10 eV from measured ones on average, or 32% of their mean depth. It gave no value for 1 more, which may be the harder ones. The tests of the method as it's run here weren't blind: the calculation, and our rules for which values count, were refined after results on those cases had been seen, though nothing was fitted to them. With an earlier build of VASP, no larger supercell and the atoms held, a blind test missed our pass mark on 20 donors, whose depths were 0.13 eV from measured ones on average (59% of the mean depth)."}, "values": {"host_band_gap_eV": 1.66, "stable_charges": [1, -1], "transition_levels": [{"charges": "+1/-1", "above_valence_band_eV": 1.01, "below_conduction_band_eV": 0.66}]}}, "DD-RSH-CAM": {"method": {"name": "DD-RSH-CAM supercell at one k-point, with the atoms relaxed from where r²SCAN left them after a search in PBEsol, and corrected for its size, with r²SCAN's changes of energy in a larger supercell of 128 atoms at four k-points", "program": "Our DFT code, after the semilocal runs in VASP 6.6.1, with our own scripts for the search, the relaxations and the size correction", "known_error": "As it's run here, 20 levels of single donors were 0.15 eV from measured ones on average, or 50% of their mean depth, and mostly too deep. The tests of the method as it's run here weren't blind: the calculation, and our rules for which values count, were refined after results on those cases had been seen, though nothing was fitted to them. With an earlier build of VASP, no larger supercell and the atoms held, a blind test missed our pass mark on 17 donors, whose depths were 0.19 eV from measured ones on average (79% of the mean depth)."}, "values": {"host_band_gap_eV": 1.78, "stable_charges": [1, -1], "transition_levels": [{"charges": "+1/-1", "above_valence_band_eV": 1.05, "below_conduction_band_eV": 0.74}]}}}, "agreement": "The functionals r²SCAN, HSE06 and DD-RSH-CAM agree that this defect can turn positive (a donor level) or negative (an acceptor level), and that it is stable at a charge of +1 and −1. A level counts here however deep it is, and needn't dope the crystal. The one level that can be compared is (+1/−1): r²SCAN, HSE06 and DD-RSH-CAM put it 62%, 61% and 59% of the way up their gaps, and differ by 3% of the gap. These results aren't independent: the hybrids start from r²SCAN's structures and spins, or from each other's, and try no other charge, and r²SCAN takes HSE06's band edges.", "formation_energy_from_the_elements_in_mid_gap": {"about": "The guest comes from its element at 0 K, and any atom that it replaces returns to its own, so no compound limits their chemical potentials. The Fermi level is in the middle of HSE06's gap, and each method has its own lowest charge there. The elements have r²SCAN's structures and magnetic orders in each method, but for weak moments and moves worth under 0.05 eV, and any change that r²SCAN found in a larger supercell is added in each. Unless it's noted otherwise, the r²SCAN and rev-vdW-DF2 values are VASP's, shifted by our DFT code's difference from it on single points in r²SCAN. The HSE06 value comes from the same code and supercells as its levels, with no dispersion forces. The rev-vdW-DF2 value comes from single points in VASP on r²SCAN's structures and spins, at each charge within 0.5 eV of the lowest in r²SCAN. HSE06's and rev-vdW-DF2's formation energies haven't been checked against measurements.", "r²SCAN": {"program": "VASP, shifted towards our DFT code", "charge": 1, "energy_eV": -1.56}, "HSE06": {"program": "our DFT code", "charge": 1, "energy_eV": -1.34, "by_charge_with_fermi_level_at_valence_band_top_eV": {"+1": -2.17, "−1": -0.16}}, "rev-vdW-DF2": {"program": "VASP, shifted towards our DFT code", "charge": 1, "energy_eV": -1.9}, "agreement": {"on_the_sign": "they agree", "spread_eV": 0.56, "spread_as_percent_of_the_mean_size": 35}}, "explaining_quantities": {"about": "These are for the first supercell, and the charges that came out stable, except those whose energy is only an estimate. Each functional relaxes from the last one's structure, and stops once it's predicted to gain under 8 meV more (16 in r²SCAN, after its first step), so distances may be a few hundredths of an Å off its own minimum, or still the last one's. One k-point can split bonds that should be equal, by as much as 6% for a soft centre in a narrow gap, and so a splitting of that size doesn't show a real distortion. A guest's move off its site may be false too. Orbitals are Kohn–Sham ones at the supercell's one k-point, which misses the band edges, and count from that functional's own valence-band top with no correction for the cell's charge, so they aren't transition levels. The nearest atoms needn't all be bonded.", "host_band_edges_on_r²SCAN's_structure_with_the_mean_potentials_aligned": {"r²SCAN": {"valence_band_top_eV": 0.0, "conduction_band_bottom_eV": 1.37}, "HSE06": {"valence_band_top_eV": -0.25, "conduction_band_bottom_eV": 1.4}}, "host_static_permittivity_in_r²SCAN_principal_values": [10.5, 10.5, 10.5], "r²SCAN": {"moments_and_shares": "within VASP's atomic spheres", "nearest_atoms_of_the_replaced_atom_Å": {"Al": [2.46, 2.46, 2.48, 2.48]}, "by_charge": {"+1": {"nearest_atoms_Å": {"Al": [1.92, 1.92, 1.92], "As": [3.52]}, "guest_off_its_site_Å": 0.67, "largest_move_of_a_host_atom_Å": 0.65, "the_cell's_moment_μB": 0, "highest_filled_orbital": {"eV": -0.14, "percent_on_the_guest": 0}, "lowest_empty_orbital": {"eV": 1.4, "percent_on_the_guest": 7}}, "-1": {"nearest_atoms_Å": {"Al": [1.76, 1.77, 2.86, 3.04]}, "guest_off_its_site_Å": 1.01, "largest_move_of_a_host_atom_Å": 0.6, "the_cell's_moment_μB": 0, "highest_filled_orbital": {"eV": 0.06, "percent_on_the_guest": 6}, "lowest_empty_orbital": {"eV": 1.92, "percent_on_the_guest": 4}}}}, "HSE06": {"moments_and_shares": "Hirshfeld's and Voronoi's, in our DFT code", "nearest_atoms_of_the_replaced_atom_Å": {"Al": [2.46, 2.46, 2.49, 2.49]}, "by_charge": {"+1": {"nearest_atoms_Å": {"Al": [1.92, 1.92, 1.92], "As": [3.53]}, "guest_off_its_site_Å": 0.67, "largest_move_of_a_host_atom_Å": 0.69, "the_cell's_moment_μB": 0, "highest_filled_orbital": {"eV": -0.14, "percent_on_the_guest": 0}, "lowest_empty_orbital": {"eV": 1.76, "percent_on_the_guest": 6}}, "-1": {"nearest_atoms_Å": {"Al": [1.76, 1.77, 2.89, 3.04]}, "guest_off_its_site_Å": 1.01, "largest_move_of_a_host_atom_Å": 0.6, "the_cell's_moment_μB": 0, "highest_filled_orbital": {"eV": 0.03, "percent_on_the_guest": 3}, "lowest_empty_orbital": {"eV": 2.21, "percent_on_the_guest": 2}}}}, "DD-RSH-CAM": {"moments_and_shares": "Hirshfeld's and Voronoi's, in our DFT code", "nearest_atoms_of_the_replaced_atom_Å": {"Al": [2.46, 2.46, 2.49, 2.49]}, "by_charge": {"+1": {"nearest_atoms_Å": {"Al": [1.91, 1.91, 1.91], "As": [3.52]}, "guest_off_its_site_Å": 0.67, "largest_move_of_a_host_atom_Å": 0.68, "the_cell's_moment_μB": 0, "highest_filled_orbital": {"eV": -0.16, "percent_on_the_guest": 0}, "lowest_empty_orbital": {"eV": 1.86, "percent_on_the_guest": 6}}, "-1": {"nearest_atoms_Å": {"Al": [1.73, 1.73, 2.96, 3.04]}, "guest_off_its_site_Å": 1.04, "largest_move_of_a_host_atom_Å": 0.6, "the_cell's_moment_μB": 0, "highest_filled_orbital": {"eV": 0.01, "percent_on_the_guest": 2}, "lowest_empty_orbital": {"eV": 2.34, "percent_on_the_guest": 2}}}}}, "structure": {"host": {"relaxed_in": "r²SCAN", "relaxed_by": "our DFT code", "cell": {"a": 11.485}, "sites": [["Al", "16e", 0.13, 0.13, 0.13], ["Al", "16e", 0.6246, 0.6246, 0.6246], ["Sb", "4a", 0, 0, 0], ["As", "4b", 0.5, 0.5, 0.5], ["As", "24g", 0.5005, 0.25, 0.25]], "starting_structure": "an ordered model of a disordered alloy, made by putting other elements into a structure from the Materials Project or the Crystallography Open Database and relaxing it with the learned potential PET-OMat"}, "defect_in_r²SCAN": {"supercell_vectors_Å": [[0.0, 11.485, 0.0], [-11.485, 0.0, 0.0], [0.0, 0.0, 11.485]], "the_16_nearest_atoms_from_the_guest_by_charge_Å": {"+1": [["Al", -0.96, -0.89, 1.4], ["Al", 1.42, -0.91, -0.91], ["Al", -0.96, 1.4, -0.89], ["As", 0.32, -2.47, -2.48], ["As", -2.49, -2.48, 0.33], ["As", -2.49, 0.35, -2.49], ["Al", 2.2, 2.21, 2.19], ["As", 3.11, -2.36, 0.38], ["As", 3.11, 0.38, -2.37], ["As", -2.37, 0.37, 3.12], ["As", -2.38, 3.12, 0.36], ["Sb", 0.36, -2.37, 3.14], ["Sb", 0.35, 3.15, -2.38], ["Al", -3.92, -1.01, -1.02], ["Al", -1.09, -3.95, -1.09], ["Al", -1.09, -1.08, -3.95]], "-1": [["Al", 0.56, 1.23, 1.13], ["Al", 0.55, -1.14, -1.24], ["Al", -2.57, -0.9, 0.89], ["Al", -2.66, 1.04, -1.05], ["As", 1.91, 0.03, 2.82], ["As", 1.91, -2.83, -0.03], ["As", 1.9, 2.93, -0.09], ["As", 1.9, 0.09, -2.93], ["Sb", -1.12, -2.58, 2.58], ["Al", 3.35, -1.41, 1.4], ["As", -0.94, 2.78, 2.65], ["As", -0.95, -2.66, -2.78], ["Al", 3.35, 1.52, -1.52], ["Sb", -1.16, 2.7, -2.7], ["Al", 0.44, -1.33, 4.25], ["Al", 0.44, -4.25, 1.32]]}}}, "notes": {"on all the methods": ["Charges from +1 to −1 were calculated, in a supercell of 64 atoms whose images lie 11.5 Å apart. There, at one mean-value k-point, away from Γ, VASP relaxed 64 defect structures with PBEsol, and then, with r²SCAN, the best at each charge that the defect held. A relaxation stops, often at its first step in the second functional, once it is predicted to gain under 4 meV more in the first or 8 meV in the second (16 after its first step), and that gain is counted. One that runs out of steps may have up to 50 meV left. The size correction (after Kumagai and Oba) uses a static permittivity of 10.5. Of the structures in PBEsol, 36 began from random distortions on the reported site, at charges of +1, 0 and −1. Where PBEsol left other forms near the best there, the lowest few were relaxed in r²SCAN too. Last, four in PBEsol began from the best structure of a nearby charge. That stage, with its finds carried to nearby charges, lowered the first supercell's own state by 0.12 eV at −1. Each of two sites of As had its own search through the charges. The numbers here are for the site As2, on which the defect costs least in r²SCAN, to within 0.05 eV, at a charge of −1.", "The levels on the other site are only for information, and are from r²SCAN's energies in the first supercell, counted from HSE06's valence-band top. On As1 it costs 0.45 eV more in mid-gap, and has (+1/0) at 1.11 eV; (0/−1) at 1.51 eV.", "Only the nearest neighbours are listed, so longer bonds may be left out.", "An element's sites are numbered in the order in which the structure lists them.", "Every value leaves out spin–orbit coupling, which in r²SCAN narrows the host's gap by 0.13 eV (9%).", "The host was relaxed with its symmetry kept. On a coarser k-mesh that both codes took, VASP's gap with the supercell's PAW files differs from our DFT code's in HSE06 by +0.020 eV (+1.2%), and in DD-RSH-CAM by +0.085 eV (+4.8%). The conduction-band bottom is set by our DFT code's gap, so depths below it from VASP's cells would change by as much against VASP's own.", "DD-RSH-CAM's share of exact exchange comes from the electronic permittivity in r²SCAN, and wasn't made self-consistent. Fitted to the screening in the random-phase approximation on r²SCAN's bands, its inverse range is 1.18 Å⁻¹.", "The search can still miss a lower structure. In 91 settled defects of a random sample, twelve further random starting structures at each charge that they held lowered the least energy at some Fermi level by over 0.1 eV in 11, in r²SCAN's first supercell. The median of those falls was 0.4 eV (17% of the gap), and the largest 1.9 eV. Counting unstable charges too, 27 of 424 states fell by over 0.1 eV. This record's values include no such further random structures.", "At a charge of −1, the stage with random starts replaced the search's earlier state, for a gain of under 0.5 eV. That earlier state didn't go on to any larger supercell or hybrid, where it could be the lower. ", "To scale any error here, 0.1 eV is 6% of this crystal's gap in HSE06. The tests and other runs of ours that the methods' notes cite mostly used earlier builds of the programs."], "on r²SCAN": ["Aligned by the mean electrostatic potential, HSE06's valence-band top lies 0.25 eV below r²SCAN's, and its conduction-band bottom 0.03 eV above r²SCAN's, whose gap is 1.37 eV with the supercell's settings. Unless it is said below, a deep level stays put while those edges move, so its depth changes by that edge's shift.", "With r²SCAN, VASP also relaxed the states that are stable or nearly so in a larger supercell, of 128 atoms whose images lie 16.2 Å apart, and corrected them likewise. That changed their energies by +0.05 eV at +1, −0.01 eV at 0 and −0.15 eV at −1. In that cell they and the perfect crystal were last relaxed with four k-points in place of one, which by itself changed their energies by up to 0.01 eV. The results include those changes, while the structures and the relaxation that follows a capture are the first cell's. Any other charge takes the change of the nearest one that was repeated. Counting from the valence-band top, the first cell alone gave (+1/−1) at 1.12 eV.", "The level (+1/−1) takes more than one electron at once (negative U), and there the charge 0 lies 0.10 eV higher.", "At a charge of +1, it has 3 Al at 1.92 Å, where As had 4 Al at 2.46 to 2.49 Å (of which 1 Al is now 3.81 Å away), and lies 0.7 Å off the site. At a charge of −1, it has 2 Al at 1.77 Å, where As had 4 Al at 2.46 to 2.49 Å (of which 2 Al are now 2.86 to 3.04 Å away), and lies 1.0 Å off the site.", "These energies put the crystal 20 meV per atom above its competing phases of other formulas, which is within the functional's error, so it is taken as level with them, which narrows the chemical potentials' range or fixes them.", "At a charge of −1 the defect can capture a hole from the valence-band top, which frees 0.92 eV. The atoms then rearrange, by 9.9 amu^½ Å in mass-weighted distance. An atom moves by 1.5 Å or more, even to the nearest copy of the final structure. Any error in HSE06's gap passes into these energies. This capture is at the level (0/−1), 0.92 eV above the valence-band top and 0.74 eV below the conduction-band bottom. That isn't among the levels above, since the state at a charge of 0 misses being stable by 0.10 eV where it comes nearest. In that state, with one unpaired electron and 40% of the atoms' spin on one Al, it has 3 Al at 1.90 to 1.93 Å, where As had 4 Al at 2.46 to 2.49 Å (of which 1 Al is now 3.37 Å away), and lies 0.7 Å off the site. With the atoms held, the captured hole's level lies near its band as the supercell's own run has that, which needn't be at the edge from which these energies count. So it may be mixed with that band's states, which would weaken the forces, and the relaxation energy, the phonons' energy, the Huang–Rhys factor, the barrier and any emission aren't settled. One pair of parabolas doesn't describe so long a move, so the phonons' energy, the Huang–Rhys factor and the barrier can't be trusted. In our tests of an earlier version of this method in GaN, emission peaks were 0.15 to 0.9 eV too low, or 4 to 26% of its gap.", "O₂ is taken as no richer than at 1000 K and 1 bar, and all else is at 0 K.", "The chemical potentials rest on energies at 0 K in r²SCAN, by our DFT code, of the elements, the host and any competing phases, each relaxed within its symmetry and searched for lower magnetic states in small cells. Those phases were picked from lists of known and predicted crystals by earlier calculations and learned potentials' estimates, so one may have been missed. Unmeasured cells that seem to be only the host with a little of the guest weren't counted."], "on HSE06": ["Our DFT code then relaxed the perfect cell and three of the defect's structures in HSE06, on the same lattice. The perfect cell's atoms moved by up to 0.01 Å, which gained 0.00 eV, and the defect's structures were given the same moves beforehand. The valence-band top and the gap of 1.66 eV are HSE06's by our DFT code for the crystal's own cell, whose atoms were relaxed likewise, but on a k-mesh and with its symmetry kept. That widened the gap by 0.01 eV.", "At each structure's end our DFT code searched for a lower electronic state, with the net spin free. The atoms were held in that search, so it can miss a state that is lower only once they have moved. For the states that count it found none more than 0.03 eV lower.", "With r²SCAN, VASP also relaxed the states that are stable or nearly so in a larger supercell, of 128 atoms whose images lie 16.2 Å apart, and corrected them likewise. That changed their energies by +0.05 eV at +1, −0.01 eV at 0 and −0.15 eV at −1. In that cell they and the perfect crystal were last relaxed with four k-points in place of one, which by itself changed their energies by up to 0.01 eV. HSE06 wasn't run in that cell, and its energies at those charges are given the same changes. Any other charge takes the change of the nearest one that was repeated.", "As the Fermi level rises through the gap, the defect's charge goes from +1 to −1. (+1/−1) lies 1.01 eV above the valence-band top and 0.66 eV below the conduction-band bottom. It takes more than one electron at once (negative U), and there the charge 0 lies 0.16 eV higher.", "Counting from the valence-band top, the study from r²SCAN's energies, in HSE06's gap of 1.65 eV on r²SCAN's structure, has (+1/−1) at 1.02 eV.", "At a charge of +1, it has 3 Al at 1.92 Å, where As had 4 Al at 2.46 to 2.49 Å (of which 1 Al is now 3.85 Å away), and lies 0.7 Å off the site. At a charge of −1, it has 2 Al at 1.76 Å, where As had 4 Al at 2.46 to 2.49 Å (of which 2 Al are now 2.89 to 3.04 Å away), and lies 1.0 Å off the site.", "The defect's own relaxation in HSE06 gained 0.01 eV at +1, 0.01 eV at 0 and 0.02 eV at −1.", "The following capture's numbers are only for information, and aren't settled, since one of its two states isn't counted as stable. At a charge of −1 the defect can capture a hole from the valence-band top, which frees 0.84 eV. The atoms then rearrange, by 10.2 amu^½ Å in mass-weighted distance, and give 0.79 eV to phonons, so the emission peaks at 0.06 eV. Of that relaxation, 0.03 eV is the correction for the cell's size, mostly for the ions' polarisation beyond it. The motion and its forces are only those within the cell. An atom moves by 1.5 Å or more, even to the nearest copy of the final structure. Any error in HSE06's gap passes into these energies. So this capture's relaxation probably includes a step from one well to another, which one pair of parabolas doesn't describe, and no phonon energy, Huang–Rhys factor, barrier or width is given. This capture is at the level (0/−1), 0.84 eV above the valence-band top and 0.82 eV below the conduction-band bottom. That isn't among the levels above, since the state at a charge of 0 misses being stable by 0.16 eV where it comes nearest. In that state, with one unpaired electron and 39% of the atoms' spin on one Al, it has 3 Al at 1.90 to 1.93 Å, where As had 4 Al at 2.46 to 2.49 Å (of which 1 Al is now 3.38 Å away), and lies 0.8 Å off the site."], "on DD-RSH-CAM": ["Our DFT code then relaxed the perfect cell and three of the defect's structures in DD-RSH-CAM, on the same lattice. The perfect cell's atoms moved by up to 0.01 Å, which gained 0.00 eV, and the defect's structures were given the same moves beforehand. The valence-band top and the gap of 1.78 eV are DD-RSH-CAM's by our DFT code for the crystal's own cell, whose atoms were relaxed likewise, but on a k-mesh and with its symmetry kept. That hardly changed the gap. DD-RSH-CAM's share of exact exchange falls from 100% at short range to 12% at long range, which is the inverse of the crystal's electronic permittivity, and is half way between at 0.4 Å.", "At each structure's end our DFT code searched for a lower electronic state, with the net spin free. The atoms were held in that search, so it can miss a state that is lower only once they have moved. For the states that count it found none more than 0.03 eV lower.", "With r²SCAN, VASP also relaxed the states that are stable or nearly so in a larger supercell, of 128 atoms whose images lie 16.2 Å apart, and corrected them likewise. That changed their energies by +0.05 eV at +1, −0.01 eV at 0 and −0.15 eV at −1. In that cell they and the perfect crystal were last relaxed with four k-points in place of one, which by itself changed their energies by up to 0.01 eV. DD-RSH-CAM wasn't run in that cell, and its energies at those charges are given the same changes. Any other charge takes the change of the nearest one that was repeated.", "As the Fermi level rises through the gap, the defect's charge goes from +1 to −1. (+1/−1) lies 1.05 eV above the valence-band top and 0.74 eV below the conduction-band bottom. It takes more than one electron at once (negative U), and there the charge 0 lies 0.15 eV higher.", "Counting from the valence-band top, the study from r²SCAN's energies, in HSE06's gap of 1.7 eV, has (+1/−1) at 1.02 eV. That puts (+1/−1) 0.63 eV below HSE06's conduction-band bottom.", "At a charge of +1, it has 3 Al at 1.91 Å, where As had 4 Al at 2.46 to 2.49 Å (of which 1 Al is now 3.84 Å away), and lies 0.7 Å off the site. At a charge of −1, it has 2 Al at 1.73 Å, where As had 4 Al at 2.46 to 2.49 Å (of which 2 Al are now 2.96 to 3.04 Å away), and lies 1.0 Å off the site.", "The defect's own relaxation in DD-RSH-CAM gained 0.03 eV at +1, 0.04 eV at 0 and 0.06 eV at −1.", "The following capture's numbers are only for information, and aren't settled, since one of its two states isn't counted as stable. At a charge of −1 the defect can capture a hole from the valence-band top, which frees 0.90 eV. The atoms then rearrange, by 10.4 amu^½ Å in mass-weighted distance, and give 0.77 eV to phonons, so the emission peaks at 0.13 eV. Of that relaxation, 0.03 eV is the correction for the cell's size, mostly for the ions' polarisation beyond it. The motion and its forces are only those within the cell. An atom moves by 1.5 Å or more, even to the nearest copy of the final structure. Any error in DD-RSH-CAM's gap passes into these energies. So this capture's relaxation probably includes a step from one well to another, which one pair of parabolas doesn't describe, and no phonon energy, Huang–Rhys factor, barrier or width is given. This capture is at the level (0/−1), 0.90 eV above the valence-band top and 0.89 eV below the conduction-band bottom. That isn't among the levels above, since the state at a charge of 0 misses being stable by 0.15 eV where it comes nearest. In that state, with one unpaired electron and 37% of the atoms' spin on one Al, it has 3 Al at 1.88 to 1.91 Å, where As had 4 Al at 2.46 to 2.49 Å (of which 1 Al is now 3.38 Å away), and lies 0.8 Å off the site."]}, "run_times": ["HSE06 single point, with a search for lower states, in our DFT code, 2 runs (64 atoms): 947 to 1,546 s each on 8 vCPUs (Intel Xeon).", "HSE06 relaxation, with a search for lower states, in our DFT code, 5 runs (64 atoms): 316 to 1,024 s each on 8 vCPUs (AMD EPYC, Intel Xeon).", "HSE06 band edges of the host in our DFT code, 2 runs (16 atoms): 31 to 32 s each on 16 vCPUs (AMD EPYC).", "HSE06 relaxation of the host's own cell in our DFT code (16 atoms): 30 s on 8 vCPUs (AMD EPYC).", "DD-RSH-CAM single point, with a search for lower states, in our DFT code, 2 runs (64 atoms): 530 to 629 s each on 8 vCPUs (AMD EPYC).", "DD-RSH-CAM relaxation, with a search for lower states, in our DFT code, 5 runs (64 atoms): 452 to 1,353 s each on 8 vCPUs (AMD EPYC, Intel Xeon).", "DD-RSH-CAM band edges of the host in our DFT code (16 atoms): 56 s on 16 vCPUs (AMD EPYC).", "DD-RSH-CAM relaxation of the host's own cell in our DFT code (16 atoms): 45 s on 8 vCPUs (AMD EPYC).", "HSE06 single point of a reference in our DFT code, 2 runs (2 atoms): 10 to 57 s each on 8 vCPUs (AMD EPYC).", "r²SCAN single point, with a search for lower states, in our DFT code, 3 runs (64 atoms): 48 to 85 s each on 8 vCPUs (AMD EPYC, Intel Xeon).", "r²SCAN single point of a reference in our DFT code, 2 runs (2 atoms): 6 to 9 s each on 8 vCPUs (AMD EPYC).", "G₀W₀ of the host in our DFT code (16 atoms): 41 s on 16 vCPUs (Intel Xeon).", "G₀W₀ of a doped supercell in our DFT code, 2 runs (64 atoms): 74 to 77 s each on 16 vCPUs (AMD EPYC)."]}